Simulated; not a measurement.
{"title": "Co-reactant's ligand exchange, on hydroxylated monoclinic HfO₂(-111), with 2.3 terminal OH and 2.3 bridging OH per nm²: first Si₂Cl₆ binds at O–H and loses Cl as HCl; and in this step H₂O replaces the grafted group's Cl with OH, releasing HCl", "sort": "co-reactant's ligand exchange", "process": "Steps of this sort occur in a co-reactant's half-cycle of atomic layer deposition. These molecules and this surface are one of many combinations that were calculated for comparison, and need not be a working process.", "equation": "O–Si(SiCl₃)Cl₂* + H₂O → O–Si(SiCl₃)Cl(OH)* + HCl", "notation": "A star marks what is bound to the surface. The atoms before a grafted atom count the surface's hydrogens that its ligands have taken, and it may be bonded to more. SiCl₃ is trichlorosilyl.", "surface": "hydroxylated monoclinic HfO₂(-111), with 2.3 terminal OH and 2.3 bridging OH per nm², carrying the product of O–H* + Si₂Cl₆ → O–Si(SiCl₃)Cl₂* + HCl. Its Si atom is bonded to one OH of the face's own", "molecules": ["Si₂Cl₆, hexachlorodisilane (HCDS)", "H₂O, water", "HCl, hydrogen chloride"], "series": [{"series": "on several surfaces: first Si₂Cl₆ binds at X–H and loses Cl as HCl; and in this step H₂O replaces the grafted group's Cl with OH, releasing HCl", "what_changes": "the surface", "here": "hydroxylated monoclinic HfO₂(-111), with 2.3 terminal OH and 2.3 bridging OH per nm²"}, {"series": "on hydroxylated monoclinic HfO₂(-111), with 2.3 terminal OH and 2.3 bridging OH per nm²: first a precursor of Si binds at O–H and loses Cl as HCl; and in this step H₂O replaces the grafted group's Cl with OH, releasing HCl", "what_changes": "the rest of the precursor", "here": "Si₂Cl₆"}], "method": {"slab": "The slab was cut from the bulk crystal, with 3 trilayers, of which the lowest is held. Water was split on it, at places that were sought with the learned potential PET-MAD and ranked in r²SCAN+rVV10. Its back has the same ending, which is held too. The cell has r²SCAN+rVV10's own lattice constants. A terminal OH can lean over to bridge two Hf at almost no change of energy, so an adsorbate can move it. On the like face of ZrO₂ every OH is bridging. For this record DFT relaxed all but the 45 held atoms of the slab's 132 (Hf₃₆Si₂H₁₁O₇₈Cl₅), in a periodic cell of 11.87 by 12.09 Å at 114° (1.31 nm²) that is 30 Å high. Any DFT that went into making the slab beforehand, as for its lattice constants, was done in our DFT code, another plane-wave PAW code.", "dft": "Plane-wave PAW DFT in VASP 6.6.1, with a cutoff of 500 eV, the Γ point alone, Gaussian smearing of 0.01 eV and a dipole correction. Each gas is one molecule in a box, at the same cutoff. The PAW datasets are VASP's Cl_h, H_GW, Hf_sv_GW, O_GW_new and Si, whose projectors are applied in real space on slabs. Structures were converged on r²SCAN+rVV10's own forces, to 0.03 eV/Å unless a doubt says otherwise, by our optimiser, in which a learned potential only chooses the next point. Each energy is then a single point from a fresh start, with its total moment held at a whole number. Where a closed shell on a slab had orbitals that polarise easily, or a narrow gap, a start with opposed moments was tried too, and a triplet if that won, if the gap was narrow or, in r²SCAN+rVV10, if one atom had filled and empty levels close together. A molecule with a small gap was tried at other total moments. Other methods began from r²SCAN+rVV10's moments, and on a slab kept an open shell's total. The lowest state is given, and that search can miss a lower one. The values in HSE06-D3(BJ), rev-vdW-DF2 and RPBE are such single points on r²SCAN+rVV10's structures, and not those methods' own minima or saddles. RPBE has no dispersion term, so can put a state that dispersion binds, as it does a large adsorbed molecule, far too high. Short launches in RPBE start each run, seed its spins, and print the charges of r²SCAN+rVV10's orbitals, which they then hold still. Their energies and forces, of which VASP can warn, aren't used.", "search": "Paths were searched with the potential PET-MAD (PET-MAD-S 1.6, learned from r²SCAN without spin), with D3(BJ) added. From 6 choices of reacting atoms it relaxed 288 poses with the bonds half made, tried to climb from 48 of them to saddles, and drove the bonds from 30 other starts, and found 14 paths, repeats included. The choices were of these sorts: at the grafted Si, with the molecule's hydrogen going straight to the Cl; at the grafted Si, with the molecule's proton passed on by an OH bonded to one Hf and one Si; at the grafted Si, with the molecule's proton passed on by an OH bonded to one Hf; at the grafted Si, with the molecule's proton passed on by an OH bonded to two Hf. A second learned potential made 144 further searches for saddles and relaxed 200 poses of the adsorbed gas. 4 of the lowest paths were then tried in DFT. The record gives one that runs downhill from the gas if there is one, and otherwise the lowest, preferring those without side reactions. Each saddle has a negative curvature in DFT, and was followed down on both sides. A lower path, or another reaction altogether, may exist. Any barrier between the gas and the path's start wasn't searched for in DFT.", "zero_point_terms": "They are harmonic, from the vibrations of 10 atoms at and around the reacting bonds, with all the others held. Each is for r²SCAN+rVV10's own states, and needn't suit a method whose value is between others. DFT's are from central differences of 0.03 Å, which soften the turning of an X–H, so that a free H₂'s or HF's reads up to about 200i cm⁻¹. "}, "known_errors": ["This sort of step missed our check against measurements. Against 4 measured apparent activation energies, of silanes with silica's OH and of water with Al–CH₃, with zero-point terms added, r²SCAN+rVV10 was off by 0.27 eV on average (31% of their mean size), and too low in 2. On the same structures the error was 0.26 eV (30%) in HSE06-D3(BJ), 0.28 eV (33%) in rev-vdW-DF2, 0.48 eV (56%) in RPBE. Of 5 differences over 0.3 eV between those cases, r²SCAN+rVV10 had the right sign in 3, and was off by 0.45 eV (55%) on average. One reference was measured in supercritical CO₂, and one is our slope through two measured rates. No barrier of a metal precursor, or on a nitride, was checked. As a rough test of energies, one molecule's ligand exchanges in r²SCAN+rVV10 released this share of a whole cycle's measured heat, which includes the film's condensation: 72% for Al₂O₃. These checks, and any counts of repeated searches, are from calculations in our DFT code, another code. On our DFT code's structures for 81 cases, VASP's barriers and energies differed from that code's by a mean 0.016 eV in r²SCAN+rVV10 (1.4% of their mean size), by 0.009 eV or less in HSE06-D3(BJ) and RPBE (under 1%), and by 0.031 eV in rev-vdW-DF2 (3%). In the 38 quickest of 64 cases that were repeated whole, r²SCAN+rVV10's values differed by a median 0.013 eV (1%). But three of those searches ended with another path or site, and had values up to fourfold, or 1.5 eV, apart.", "In 97 random steps of this kind, searched with one potential, a second search with twice the tries found a path more than 0.1 eV lower, or one with no barrier, in 16, where barriers averaged 0.9 eV. Three slower ones hadn't ended, and neither search can find a mechanism that wasn't among its routes.", "In our DFT code, a finer k-mesh moved barriers and reaction energies by under 0.01 eV on average (under 1%), and by 0.17 eV at most.", "Energies are electronic ones, extrapolated to no smearing, with no zero-point, thermal or entropy terms and no spin–orbit coupling. They hold for this slab and coverage, and the slab's size wasn't varied for this case."], "doubts": ["Some of these results are doubtful; see the notes after them."], "reacting_bonds": {"site_and_mechanism": "at the grafted Si, with the molecule's hydrogen going straight to the Cl", "bonds_to_form": ["H134–Cl132", "Si126–O133"], "bonds_to_break": ["O133–H134", "Si126–Cl132"], "bonds_free_to_break_or_stay": ["Hf101–Cl132"]}, "outcome": "One saddle was found on the path.", "values": [{"quantity": "barrier", "definition": "The energy of the saddle less that of the adsorbed complex. The path itself starts 0.84 eV above the latter, and no barrier between those two was calculated.", "eV": {"r²SCAN+rVV10": 1.5, "HSE06-D3(BJ)": 1.54, "rev-vdW-DF2": 1.43, "RPBE": 1.4}, "agreement": "The slab's 3 methods with dispersion span 0.11 eV, or 7% of r²SCAN+rVV10's value.", "zero_point_term_to_add_eV": {"r²SCAN+rVV10": -0.06}}, {"quantity": "saddle's energy from the gas", "definition": "The energy of the saddle less that of the reactants apart. It's negative where the saddle lies below the gas's level.", "eV": {"r²SCAN+rVV10": 0.2, "HSE06-D3(BJ)": 0.33, "rev-vdW-DF2": 0.26, "RPBE": 0.76}, "agreement": "The slab's 3 methods with dispersion agree on the sign, and span 0.13 eV, or 65% of r²SCAN+rVV10's value. RPBE, without dispersion, has the same sign as r²SCAN+rVV10.", "zero_point_term_to_add_eV": {"r²SCAN+rVV10": 0.04}}, {"quantity": "reverse barrier", "definition": "The energy of the saddle less that of the path's end.", "eV": {"r²SCAN+rVV10": 0.72, "HSE06-D3(BJ)": 0.77, "rev-vdW-DF2": 0.69, "RPBE": 0.84}, "agreement": "The slab's 3 methods with dispersion span 0.08 eV, or 11% of r²SCAN+rVV10's value.", "zero_point_term_to_add_eV": {"r²SCAN+rVV10": 0.05}}, {"quantity": "adsorption energy", "definition": "The energy of the adsorbed complex less that of the reactants apart. It's negative where the gas binds, before it reacts. Only places near the reacting sites were searched.", "eV": {"r²SCAN+rVV10": -1.3, "HSE06-D3(BJ)": -1.21, "rev-vdW-DF2": -1.17, "RPBE": -0.64}, "agreement": "The slab's 3 methods with dispersion agree on the sign, and span 0.13 eV, or 10% of r²SCAN+rVV10's value. RPBE, without dispersion, has the same sign as r²SCAN+rVV10.", "zero_point_term_to_add_eV": {"r²SCAN+rVV10": 0.1}}, {"quantity": "reaction energy", "definition": "The energy of the products apart less that of the reactants apart. It's negative where the step releases energy. The surface after was relaxed from this path's end, and may not be in its lowest form.", "eV": {"r²SCAN+rVV10": -0.52, "HSE06-D3(BJ)": -0.4, "rev-vdW-DF2": -0.43, "RPBE": -0.42}, "agreement": "The slab's 3 methods with dispersion agree on the sign, and span 0.12 eV, or 23% of r²SCAN+rVV10's value. RPBE, without dispersion, has the same sign as r²SCAN+rVV10.", "zero_point_term_to_add_eV": {"r²SCAN+rVV10": -0.03}}, {"quantity": "reaction energy to the lowest product found", "definition": "The same equation's energy, to the lowest product of a separate search over sites and conformers, which a learned potential proposed and DFT relaxed. No path to that product was calculated. This case's series take this value. Its route or site, before it relaxed: at the grafted Si, with the molecule's proton passed on by an OH bonded to one Hf. In it Hf101 is bonded to O80, O113, O111, O105, O133, O89 and O95; O121 is bonded to H134 and Hf98; Si126 is bonded to O133, O120, O95, Cl131 and Si128; O133 is bonded to H135, Si126 and Hf101; H134 is bonded to O121. It's the lower of the two in r²SCAN+rVV10, but in RPBE the product of the plain reaction energy lies lower.", "eV": {"r²SCAN+rVV10": -0.61, "HSE06-D3(BJ)": -0.55, "rev-vdW-DF2": -0.49, "RPBE": -0.26}, "agreement": "The slab's 3 methods with dispersion agree on the sign, and span 0.12 eV, or 20% of r²SCAN+rVV10's value. RPBE, without dispersion, has the same sign as r²SCAN+rVV10."}, {"quantity": "reaction energy before anything leaves", "definition": "The energy of the path's end less that of the reactants apart.", "eV": {"r²SCAN+rVV10": -0.52, "HSE06-D3(BJ)": -0.44, "rev-vdW-DF2": -0.43, "RPBE": -0.08}, "agreement": "The slab's 3 methods with dispersion agree on the sign, and span 0.09 eV, or 17% of r²SCAN+rVV10's value. RPBE, without dispersion, has the same sign as r²SCAN+rVV10.", "zero_point_term_to_add_eV": {"r²SCAN+rVV10": -0.01}}, {"quantity": "desorption energy of what leaves", "definition": "The energy of the products apart less that of the path's end. It includes the surface's relaxation afterwards, and no barrier to it was searched for.", "eV": {"r²SCAN+rVV10": 0.0, "HSE06-D3(BJ)": 0.05, "rev-vdW-DF2": 0.0, "RPBE": -0.34}, "agreement": "The slab's 3 methods with dispersion span 0.05 eV.", "zero_point_term_to_add_eV": {"r²SCAN+rVV10": -0.02}}], "rate_constants": {"about": "log₁₀ of rates in s⁻¹ over one saddle at one site, by harmonic transition-state theory. Each takes its method's energies, and r²SCAN+rVV10's quantum vibrations of the atoms that the zero-point terms cover, with those under 50 cm⁻¹ raised to that. The spread is that of the methods with dispersion. It isn't the whole error, since tunnelling, other paths, anharmonic motion and the other atoms' entropy are left out. None is given where a barrier is too low for the theory, or from a molecule that the method binds by under 3kT. They haven't been checked against measurements, and aren't rates of growth or etching.", "tables": [{"of": "From the gas over the saddle. It's for a free site and an ideal gas at 1 Torr, and holds while adsorbed molecules mostly desorb again. None is given where they would mostly fill the site.", "rates": [{"celsius": 300, "log10_per_second": {"r²SCAN+rVV10": null, "HSE06-D3(BJ)": -1.6, "rev-vdW-DF2": -1.0, "RPBE": -5.4}}, {"celsius": 400, "log10_per_second": {"r²SCAN+rVV10": -0.2, "HSE06-D3(BJ)": -1.2, "rev-vdW-DF2": -0.7, "RPBE": -4.4}, "spread_in_decades": 1.0}]}, {"of": "From the adsorbed complex over the saddle. The molecule can desorb instead, so this doesn't rank gases by how readily they react. ", "rates": [{"celsius": 100, "log10_per_second": {"r²SCAN+rVV10": -7.6, "HSE06-D3(BJ)": -8.1, "rev-vdW-DF2": -6.5, "RPBE": -6.2}, "spread_in_decades": 1.6}, {"celsius": 200, "log10_per_second": {"r²SCAN+rVV10": -3.5, "HSE06-D3(BJ)": -3.9, "rev-vdW-DF2": -2.7, "RPBE": -2.4}, "spread_in_decades": 1.2}, {"celsius": 300, "log10_per_second": {"r²SCAN+rVV10": -0.9, "HSE06-D3(BJ)": -1.2, "rev-vdW-DF2": -0.2, "RPBE": 0.0}, "spread_in_decades": 1.0}, {"celsius": 400, "log10_per_second": {"r²SCAN+rVV10": 0.9, "HSE06-D3(BJ)": 0.7, "rev-vdW-DF2": 1.5, "RPBE": 1.7}, "spread_in_decades": 0.8}]}]}, "notes": ["HSE06-D3(BJ)'s exact exchange is on VASP's coarser grid (PRECFOCK = Fast). "], "states": {"about": "All of these are r²SCAN+rVV10's, unless a key names another method. An atom's number is its place in the cell, and a bonded neighbour is any atom within about 1.3 times the sum of the covalent radii, which at a saddle can be a mere contact. Energies count from the surface before the step, with any arriving gas far away. An imaginary wavenumber is from DFT's curvature along a direction that the optimiser's model gave, so its size is roughly a lower limit. Stiff vibrations are the harmonic ones above 1300 cm⁻¹, of the atoms around the reacting bonds alone. A slab's gap and edges are those of the whole thin slab at its k-points, surface states and underside included, so they aren't the material's own. Where a molecule has no bound empty level, its LUMO is a state of its box. The dipole is the whole cell's, and is positive where its positive end is on top. Bader's charges are from VASP's smooth valence density, in basins that critic2 found, and in tests lay up to 0.23 e from those of our DFT code (about 6% of Si's, and 10% of H's). ", "in_order": [{"state": "the surface before the step", "is": "a minimum", "lengths_Å": {"Si126–Cl132": 2.07, "Hf101–Cl132": 2.93}, "stiff_vibrations_per_cm": [3465], "bonded_neighbours_Å": {"Hf101": "O80 2.00, O113 2.06, O105 2.09, O111 2.13, O95 2.21, O89 2.27, Cl132 2.93", "Si126": "O120 1.68, Cl131 2.03, Cl132 2.07, Si128 2.34", "Cl132": "Si126 2.07, Hf101 2.93"}, "bader_charges_e": {"Hf101": 2.63, "Si126": 2.06, "Cl132": -0.73}, "gap_eV": {"r²SCAN+rVV10": 4.55, "HSE06-D3(BJ)": 5.58}, "band_edges_from_the_vacuum_eV": {"r²SCAN+rVV10": {"highest_filled": -7.11, "lowest_empty": -2.56}, "HSE06-D3(BJ)": {"highest_filled": -7.79, "lowest_empty": -2.21}}, "dipole_e_Å": -0.28}, {"state": "the arriving gas", "is": "a molecule of H₂O", "lengths_Å": {"O133–H134": 0.96}, "stiff_vibrations_per_cm": [1629, 3778, 3882], "bonded_neighbours_Å": {"O133": "H134 0.96, H135 0.96", "H134": "O133 0.96"}, "bader_charges_e": {"O133": -1.25, "H134": 0.62}, "homo_lumo_gap_eV": {"r²SCAN+rVV10": 7.19, "HSE06-D3(BJ)": 7.95}}, {"state": "the adsorbed complex", "is": "a minimum off the path, the lowest that was found with the gas whole, which may lie at another site", "energy_eV": -1.3, "lengths_Å": {"O133–H134": 0.97, "O133–Hf106": 2.27, "H135–Hf106": 2.82}, "stiff_vibrations_per_cm": [1580, 3388, 3528, 3779], "bonded_neighbours_Å": {"Hf106": "O84 2.05, O94 2.06, O86 2.15, O111 2.17, O112 2.17, O117 2.18, O133 2.27", "O133": "H134 0.97, H135 0.98, Hf106 2.27", "H134": "O133 0.97", "H135": "O133 0.98"}, "bader_charges_e": {"Hf106": 2.69, "O133": -1.32, "H134": 0.67, "H135": 0.69, "sum over the atoms from the gas": 0.04}, "gap_eV": {"r²SCAN+rVV10": 4.72, "HSE06-D3(BJ)": 5.77}, "dipole_e_Å": -0.09, "other_bonds_since_the_reactants": "Hf106–O133 formed"}, {"state": "the path's start", "is": "a minimum", "energy_eV": -0.46, "lengths_Å": {"H134–Cl132": 2.79, "Si126–O133": 2.06, "O133–H134": 0.97, "Si126–Cl132": 2.12, "Hf101–Cl132": 2.87}}, {"state": "the saddle", "is": "a saddle", "energy_eV": 0.2, "lengths_Å": {"H134–Cl132": 1.88, "Si126–O133": 1.76, "O133–H134": 1.01, "Si126–Cl132": 2.81, "Hf101–Cl132": 2.72}, "angles_deg": {"O133–H134–Cl132": 133, "Si126–Cl132–H134": 53, "Hf101–Cl132–H134": 112, "H134–O133–Si126": 106, "Cl132–Si126–O133": 67}, "imaginary_wavenumber_per_cm": 201, "stiff_vibrations_per_cm": [1513, 2208, 2905, 3428], "bonded_neighbours_Å": {"Hf101": "O80 2.04, O113 2.08, O105 2.10, O111 2.12, O95 2.21, O89 2.27, Cl132 2.72", "Si126": "O120 1.71, O133 1.76, Cl131 2.03, Si128 2.34", "Cl132": "Hf101 2.72", "O133": "H134 1.01, H135 1.06, Si126 1.76", "H134": "O133 1.01"}, "bader_charges_e": {"Hf101": 2.64, "Si126": 2.19, "Cl132": -0.69, "O133": -1.45, "H134": 0.68}, "gap_eV": {"r²SCAN+rVV10": 4.6, "HSE06-D3(BJ)": 5.63}, "dipole_e_Å": -0.12}, {"state": "the path's end", "is": "a minimum", "energy_eV": -0.52, "lengths_Å": {"H134–Cl132": 1.38, "Si126–O133": 1.65, "O133–H134": 1.43, "Si126–Cl132": 3.97, "Hf101–Cl132": 2.8}, "stiff_vibrations_per_cm": [1682, 3044, 3211], "bonded_neighbours_Å": {"Hf101": "O80 2.02, O113 2.04, O105 2.11, O111 2.12, O95 2.23, O89 2.29, Cl132 2.80", "Si126": "O133 1.65, O120 1.67, Cl131 2.03, Si128 2.34", "Cl132": "H134 1.38, Hf101 2.80", "O133": "H135 1.00, Si126 1.65", "H134": "Cl132 1.38"}, "bader_charges_e": {"Hf101": 2.64, "Si126": 2.27, "Cl132": -0.52, "O133": -1.46, "H134": 0.48}, "gap_eV": {"r²SCAN+rVV10": 4.58, "HSE06-D3(BJ)": 5.59}, "dipole_e_Å": -0.27}, {"state": "the surface after the step", "is": "a minimum", "lengths_Å": {"Si126–O133": 1.66}, "stiff_vibrations_per_cm": [3470, 3577], "bonded_neighbours_Å": {"Hf101": "O80 2.02, O113 2.07, O105 2.08, O111 2.12, O95 2.22, O89 2.28, O133 2.52", "Si126": "O133 1.66, O120 1.69, Cl131 2.03, Si128 2.35", "O133": "H135 0.98, Si126 1.66, Hf101 2.52"}, "bader_charges_e": {"Hf101": 2.65, "Si126": 2.23, "O133": -1.49}, "gap_eV": {"r²SCAN+rVV10": 4.65, "HSE06-D3(BJ)": 5.71}, "band_edges_from_the_vacuum_eV": {"r²SCAN+rVV10": {"highest_filled": -7.2, "lowest_empty": -2.56}, "HSE06-D3(BJ)": {"highest_filled": -7.92, "lowest_empty": -2.21}}, "dipole_e_Å": -0.27, "other_bonds_since_the_reactants": "Hf101–O133 formed"}, {"state": "the leaving gas", "is": "a molecule of HCl", "lengths_Å": {"H134–Cl132": 1.28}, "stiff_vibrations_per_cm": [2975], "bonded_neighbours_Å": {"Cl132": "H134 1.28", "H134": "Cl132 1.28"}, "bader_charges_e": {"Cl132": -0.3, "H134": 0.3}, "homo_lumo_gap_eV": {"r²SCAN+rVV10": 7.8, "HSE06-D3(BJ)": 8.31}}]}, "structures": {"about": "Positions in Å of the reacting groups and the atoms that hold them, with the vacuum along +z. The slab is periodic in its plane, so two bonded atoms may be printed a cell apart. The minima and saddles are r²SCAN+rVV10's.", "the path's start": "O80 5.20 10.31 12.87; O89 3.07 11.04 14.06; O95 6.31 8.75 15.01; Hf101 5.15 10.60 14.85; O105 7.17 11.15 14.84; O111 4.71 12.62 15.39; O113 3.90 9.07 15.45; O120 8.22 9.45 16.93; Si126 7.10 9.04 18.22; Si128 7.30 6.74 17.71; Cl131 8.24 9.73 19.78; Cl132 5.74 10.56 17.66; O133 5.69 8.52 19.63; H134 5.30 9.27 20.10; H135 4.96 8.08 19.11", "the saddle": "O80 5.19 10.28 12.90; O89 3.06 11.02 14.09; O95 6.31 8.75 15.08; Hf101 5.13 10.62 14.92; O105 7.16 11.15 14.79; O111 4.70 12.66 15.28; O113 3.90 9.05 15.52; O120 8.15 9.42 17.00; Si126 7.21 8.82 18.29; Si128 7.44 6.57 17.72; Cl131 8.21 9.48 19.92; Cl132 5.79 11.12 17.51; O133 5.57 8.86 18.93; H134 5.20 9.77 18.68; H135 4.94 8.13 18.49", "the path's end": "O80 5.21 10.32 12.90; O89 3.05 11.03 14.07; O95 6.31 8.72 15.07; Hf101 5.14 10.61 14.90; O105 7.19 11.12 14.94; O111 4.70 12.65 15.30; O113 3.91 9.08 15.44; O120 8.29 8.75 17.09; Si126 7.64 7.95 18.40; Si128 7.12 5.77 17.75; Cl131 9.00 8.14 19.90; Cl132 5.44 11.17 17.63; O133 6.26 8.75 18.81; H134 5.89 10.02 18.26; H135 5.43 8.24 18.56"}, "notes_on_the_results": {"doubts": ["On the prepared surface one SiCl₃ had gained or lost an atom, which the equations don't show.", "The path's start lies 0.84 eV above the adsorbed complex. No path up to it was converged, so a higher saddle may lie there. Or a much easier way may start from that complex.", "What leaves is still bonded at the path's end (Hf101–Cl132), yet its leaving costs little or nothing. The surface's rearrangement afterwards probably hides that cost, so the desorption energy and the largest rise may be far too low.", "In the adsorbed complex, from which the barrier counts, the gas is bonded to Hf106 and not to the reacting site. It binds there by 1.30 eV in r²SCAN+rVV10, so much of that value may be its release, and not the reaction's own barrier."]}, "run_times": ["search for the lowest product with the learned potential PET-MAD and D3(BJ), 2 runs (134 to 135 atoms): 453 to 481 s each on 16 vCPUs (AMD EPYC).", "first guesses at the step's saddles with the learned potential PET-MAD and D3(BJ), 3 runs (134 to 135 atoms): 451 to 698 s each on 16 vCPUs (AMD EPYC, Intel Xeon).", "relaxations with a learned potential, and not DFT, 4 runs (132 to 135 atoms): 34 to 61 s each on one shared H100.", "checks of the proposed structures with the learned potential PET-MAD and D3(BJ), 4 runs (134 to 135 atoms): 62 to 617 s each on 8 vCPUs (AMD EPYC, Intel Xeon).", "r²SCAN+rVV10 relaxation in VASP, with the learned potential PET-MAD choosing the steps (126 atoms): 1,140 s on 16 vCPUs (Intel Xeon).", "r²SCAN+rVV10 single point in VASP, after a rough start in RPBE, 22 runs (126 to 135 atoms): 424 to 1,187 s each on 32 vCPUs (AMD EPYC, Intel Xeon).", "r²SCAN+rVV10 relaxation of a molecule in VASP, with the learned potential PET-MAD choosing the steps, 4 runs (2 to 8 atoms): 62 to 668 s each on 8 vCPUs (AMD EPYC, Intel Xeon).", "r²SCAN+rVV10 single point of a molecule in VASP, after a rough start in RPBE, 4 runs (2 to 8 atoms): 77 to 175 s each on 8 vCPUs (AMD EPYC, Intel Xeon).", "r²SCAN+rVV10 relaxation in VASP, with the learned potential PET-MAD choosing the steps, 18 runs (132 to 135 atoms): 469 to 2,597 s each on 32 vCPUs (AMD EPYC, Intel Xeon).", "relaxations with the learned potential PET-MAD and D3(BJ) (132 atoms): 85 s on 16 vCPUs (AMD EPYC).", "search for the step's paths with the learned potential PET-MAD and D3(BJ), 2 runs (135 atoms): 8,538 to 11,093 s each on 16 vCPUs (AMD EPYC).", "searches for saddles and their ends with a learned potential, and not DFT, 6 runs (135 atoms): 20 to 719 s each on one shared H100.", "turning groups about their bonds, with no energies, 2 runs: 2 to 5 s each on 4 vCPUs (AMD EPYC, Intel Xeon).", "r²SCAN+rVV10 search for saddles and their ends in VASP, with the learned potential PET-MAD choosing the steps, 2 runs (135 atoms): 15,595 to 86,473 s each on 32 vCPUs (AMD EPYC, Intel Xeon).", "rev-vdW-DF2 single point of a molecule in VASP, after a rough start in RPBE, 3 runs (2 to 3 atoms): 27 to 43 s each on 8 vCPUs (AMD EPYC).", "RPBE single point of a molecule in VASP, after a rough start in RPBE, 3 runs (2 to 3 atoms): 17 to 21 s each on 8 vCPUs (AMD EPYC).", "HSE06-D3(BJ) single point of a molecule in VASP, after a rough start in RPBE, 3 runs (2 to 3 atoms): 25 to 32 s each on 8 vCPUs (AMD EPYC).", "rev-vdW-DF2 single point in VASP, after a rough start in RPBE, 8 runs (132 to 135 atoms): 356 to 897 s each on 16 vCPUs (AMD EPYC, Intel Xeon).", "RPBE single point in VASP, after a rough start in RPBE, 8 runs (132 to 135 atoms): 272 to 573 s each on 16 vCPUs (AMD EPYC, Intel Xeon).", "HSE06-D3(BJ) single point in VASP, after a rough start in RPBE, 8 runs (132 to 135 atoms): 1,308 to 2,099 s each on 32 vCPUs (AMD EPYC, Intel Xeon).", "r²SCAN+rVV10 force constants by finite differences in VASP, 8 runs (132 to 135 atoms): 5,008 to 10,779 s each on 32 vCPUs (AMD EPYC, Intel Xeon).", "r²SCAN+rVV10 force constants by finite differences in VASP, 3 runs (2 to 3 atoms): 264 to 363 s each on 8 vCPUs (AMD EPYC)."]}